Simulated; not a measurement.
{"formula": "K2CdZn2O4", "space_group": "C2/m", "property": "relaxed structure and formation energy", "method": {"name": "r²SCAN", "program": "dft", "known_error": "On oxides and halides in our tests, it missed measured formation enthalpies by 0.07 eV per atom and volumes by 1% on average. Its competing phases and elements may have used any of our builds. Put on one zero, their energies agreed within 0.13 meV per atom in nine of ten, but about one magnetic run in fifty ended in another state."}, "notes": ["A learned potential took the relaxation's first steps, and DFT finished it. No distortion of lower symmetry was looked for, except any that an order of spins or orbitals brings, so the crystal may be unstable against one.", "The hull is built from a list of measured and predicted phases of these elements, in the same method. Most of those were relaxed by a learned potential and then loosely by DFT, which in a few left the potential's cell as it was.", "A label such as O1 counts that element's sites, in the structure's order.", "The formation energy is relative to bcc K, hcp Cd, hcp Zn and O₂ molecules.", "Our list of phases has no other structure of this formula, so none was compared.", "The gap of an oxide of Zn, Cd, In or tetravalent Sn in r²SCAN is often half the real one."], "values": {"formation_energy_eV_per_atom": -1.462, "energy_above_hull_meV_per_atom": 23, "cohesive_energy_eV_per_atom": 3.36, "band_gap_eV": 1.64, "gap_is_direct": true, "least_direct_gap_eV": 1.64, "density_g_per_cm3": 4.72, "volume_Å3_per_atom": 15.05, "magnetic_order": "none", "dimensions_of_bonding": 3, "is_polar": false, "nearest_neighbours_Å": {"Zn–O": 1.94, "Cd–O": 2.27, "K–O": 2.85}, "neighbours": {"K": "7 O at 2.85 to 2.95 Å", "Cd": "6 O (4 at 2.27 and 2 at 2.81 Å) and 4 Zn at 2.88 Å [CdO₆ octahedron, uneven bonds, angles 81 to 99°]", "Zn": "4 O (1 at 1.94, 2 at 1.98 and 1 at 2.10 Å), 2 Zn at 2.70 Å and 2 Cd at 2.88 Å [ZnO₄ tetrahedron, angles 97 to 116°]", "O1": "3 Zn (2 at 1.98 and 1 at 2.10 Å), 1 Cd at 2.81 Å and 3 K (1 at 2.89 and 2 at 2.92 Å)", "O2": "1 Zn at 1.94 Å, 2 Cd at 2.27 Å and 4 K (2 at 2.85 and 2 at 2.95 Å)"}, "shortest_distances_of_other_pairs_Å": {"K–Cd": 3.21, "K–Zn": 3.27, "K–K": 3.27, "Cd–Cd": 3.36}, "lowest_mixture_of_other_formulas": [{"formula": "K2Zn3O4", "space_group": "C2/c", "share_of_atoms": 0.667, "formation_energy_eV_per_atom": -1.587, "structure_is_from": "the Materials Project"}, {"formula": "K2Cd2O3", "space_group": "P2_1/c", "share_of_atoms": 0.259, "formation_energy_eV_per_atom": -1.286, "structure_is_from": "the Materials Project"}, {"formula": "CdO", "space_group": "Fm-3m", "share_of_atoms": 0.074, "formation_energy_eV_per_atom": -1.257, "structure_is_from": "the Materials Project"}], "energy_above_that_mixture_meV_per_atom": 23}, "structure": {"cell": {"a": 13.612, "b": 3.356, "c": 6.236, "beta": 108.03}, "sites": [["K", "4i", 0.1235, 0, 0.5292], ["Cd", "2a", 0, 0, 0], ["Zn", "4i", 0.3278, 0, 1.0002], ["O", "4i", 0.217, 0, 0.1718], ["O", "4i", 0.4663, 0, 0.2117]], "relaxed_in": "r²SCAN", "before_relaxation": {"source": "a calculated one from the Alexandria database", "space_group": "C2/m", "cell": {"a": 13.974, "b": 3.403, "c": 6.309, "beta": 107.04}, "sites": [["K", "4i", 0.1248, 0, 0.532], ["Cd", "2a", 0, 0, 0], ["Zn", "4i", 0.3268, 0, 0.9961], ["O", "4i", 0.218, 0, 0.1759], ["O", "4i", 0.4625, 0, 0.2081]]}}, "notes_on_the_results": {"notes": ["Through its 6 O, Cd shares edges with 2 Cd and 4 Zn, and corners with 2 Zn. Through its 4 O, Zn shares edges with 2 Cd and 2 Zn, and corners with 1 Cd and 2 Zn (Zn–O–Zn 116°). That count leaves out K.", "No moments survive from a start with parallel spins.", "The band gap is direct, at Γ."]}, "run_times": {"relaxation_and_ground_state": ["The learned potential PET-MAD, first guess at the structure, which DFT may not use (9 atoms): 10 s on 4 vCPUs (AMD EPYC).", "r²SCAN single point, 2 runs (9 atoms): 17 s (288 k-points) and 20 s (80 k-points, spin-polarised) on 4 vCPUs (Intel Xeon).", "r²SCAN relaxation (9 atoms, 80 k-points, 6 steps): 17 s on 4 vCPUs (Intel Xeon).", "r²SCAN single point with band energies, 2 runs (9 atoms, 80 k-points): 11 s (bands at 16 k-points) and 22 s (bands at 141 k-points) on 4 vCPUs (Intel Xeon).", "Together these used 6.5 vCPU-minutes."]}}